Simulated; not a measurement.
{"formula": "CsNb3SBr7", "space_group": "P2_1/c", "property": "orbital make-up of the electronic states", "method": {"name": "r²SCAN+rVV10, with Löwdin's projections of the states", "program": "our DFT code", "known_error": "In our tests on 61 crystals, our DFT code and VASP agreed within 0.05 eV on a centre and 1 point on a share nine times in ten, but another choice of orbitals often changes a share by 10 to 60% of itself, and typically moves a centre by 0.1 eV, or by 0.3 for an early metal's d and 0.7 for a metal's p."}, "notes": ["Our DFT code projects the states on free atoms' orbitals, made orthogonal by Löwdin's method, and our own script averages over energy, so counts and shares are approximate.", "A shell's centre is the mean energy of the middle 80% of its filled states, over all its element's atoms, and its marks are the means around their 10% and 90% points. Its count includes its share of the bonds, so a formally empty shell has one too.", "Energies are from the Fermi level, and states are counted down to −17 eV. A shell may have gaps between its marks, so its centre is a mean and needn't be a level. Weight in a distant band can pull a mark far out, and the centre too.", "Densities of states are of both spins, and are converged to about 5%, except beside narrow peaks and in dips. Those at the Fermi level are averaged over about 0.1 eV, so beside a steep edge they take in its tail.", "The empty d shell of Cs isn't projected on, though those of Ca, Sr and Ba are. So the other atoms' figures take in part of that weight, and can read up to about a fifth higher than they would beside one of those three.", "The rest of the states lies in shells that aren't named, such as most elements' outer s, or in no orbital, as between the atoms. Most metals' empty p shells aren't projected on, so their neighbours' counts and shares take in part of that weight.", "These states are calculated without spin–orbit coupling, which would split Br 4p and Cs 5p."], "caution": "The crystal's structure or ground state is in some doubt; see the notes after the results.", "values": {"filled_shells": {"Cs 5p": {"electrons_per_atom": 6.0, "centre_eV": -8.62, "lower_mark_eV": -8.7, "upper_mark_eV": -8.3}, "Nb 4d": {"electrons_per_atom": 4.0, "centre_eV": -3.15, "lower_mark_eV": null, "upper_mark_eV": -0.7}, "S 3p": {"electrons_per_atom": 4.3, "centre_eV": -5.12, "lower_mark_eV": -6.5, "upper_mark_eV": -2.9}, "Br 4p": {"electrons_per_atom": 5.3, "centre_eV": -3.88, "lower_mark_eV": -5.6, "upper_mark_eV": -2.2}}, "states_at_the_fermi_level_per_eV_per_atom": 0.19, "mean_states_per_eV_per_atom_in_ranges_from_the_fermi_level": {"−1.5 to 0 eV": 0.33, "−0.3 to 0 eV": 0.22, "0 to 0.3 eV": 0.15, "0 to 1.5 eV": 0.28}, "shares_at_the_fermi_level_percent": {"Nb 4d": 70, "Br 4p": 23, "S 3p": 2, "the rest": 5}, "states_at_the_fermi_level_per_eV_per_atom_of_its_element": {"Nb 4d": 0.53, "S 3p": 0.045, "Br 4p": 0.074}}, "structure": {"cell": {"a": 9.866, "b": 18.858, "c": 7.082, "beta": 98.31}, "sites": [["Cs", "4e", 0.1124, 0.0918, 0.2719], ["Nb", "4e", 0.168, 0.6677, 0.7827], ["Nb", "4e", 0.4244, 0.6699, 0.037], ["Nb", "4e", 0.4247, 0.6697, 0.635], ["S", "4e", 0.3265, 0.7369, 0.3158], ["Br", "4e", 0.03, 0.7498, 0.5045], ["Br", "4e", 0.0741, 0.0946, 0.766], ["Br", "4e", 0.2331, 0.5756, 0.0499], ["Br", "4e", 0.2361, 0.5742, 0.5463], ["Br", "4e", 0.3553, 0.2497, 0.872], ["Br", "4e", 0.4362, 0.0807, 0.6356], ["Br", "4e", 0.458, 0.0959, 0.1402]], "relaxed_in": "r²SCAN+rVV10", "starting_structure": "a calculated one from the Materials Project"}, "ground_state": {"method": "r²SCAN+rVV10", "program": "our DFT code", "energy_above_hull_meV_per_atom": 0, "magnetic_order": "none"}, "notes_on_the_results": {"notes": ["Part of Nb 4d lies far down, among the s bands, which pull its lower mark down to −8.5 eV, so that isn't given as a value.", "Within 1.5 eV of the Fermi level the density of states, per eV and atom and averaged over about 0.1 eV, is highest (0.82) at −0.95 eV. It stays above half of that from −1.08 to −0.78 eV. Within 1.5 eV of the Fermi level it is lowest (0.020) at −0.50 eV.", "The remaining notes are on the crystal's structure and ground state.", "The ground state's bands, in r²SCAN+rVV10, touch or overlap only slightly, and that functional can close a real gap."]}, "run_times": {"this_property": ["Our DFT code, r²SCAN+rVV10 single point with density of states (48 atoms, 60 k-points, 280-point k-mesh for the density of states): 9.2 min on 16 vCPUs (Intel Xeon)."]}}